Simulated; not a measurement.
{"title": "the first reaction of Br₂ near the Si–Si back bond of (*Si)₂(*SiH)SiBr, on Si(100)-(2×1), with one H on each dimer atom", "sort": "an etchant's first reaction at a bond", "process": "chemical etching, by neutral molecules or atoms in a vacuum, with no ions, light or solvent", "equation": "the surface + Br₂(g) → Br (held as an anion, with a Bader charge of -0.6, near the surface but with no covalent bond to it) + Br (on a further Si44 and a further Si53), with the surface's Si44–Si53 parted", "notation": "A star marks an atom that is bound to the rest of the solid, a dot a dangling bond, and (g) one molecule or atom in the gas.", "surface": "Si(100)-(2×1), with one H on each dimer atom. On the reacting Si atom, Br took the place of H.", "molecules": ["Br₂, bromine"], "method": {"slab": "The slab was cut from the bulk crystal, with 7 atomic layers and an H-capped back. The lowest 2 layers and their H are held. For this record DFT relaxed all but the 32 held atoms of the slab's 80 (Si₅₆H₂₃Br), in a periodic cell of 10.87 by 10.87 Å at 90° (1.18 nm²) that is 27.5 Å high. The cell's sides and the held atoms' places were set beforehand, with our DFT code, another plane-wave PAW code.", "dft": "Plane-wave PAW DFT in VASP 6.6.1, with a cutoff of 500 eV, a 2×2 mesh of k-points shifted from Γ by 0.5 and 0.5 of a step, Gaussian smearing of 0.01 eV and a dipole correction. Each gas is one molecule in a box, at the same cutoff. The PAW datasets are VASP's Br_GW, H_GW and Si, whose projectors are applied in real space on slabs. Structures were converged on r²SCAN+rVV10's own forces, to 0.03 eV/Å unless a doubt says otherwise, by our optimiser, in which a learned potential only chooses the next point. Each energy is then a single point from a fresh start, with its total moment held at a whole number. Where a closed shell on a slab had orbitals that polarise easily, or a narrow gap, a start with opposed moments was tried too, and a triplet if that won, if the gap was narrow or, in r²SCAN+rVV10, if one atom had filled and empty levels close together. A molecule with a small gap was tried at other total moments. Other methods began from r²SCAN+rVV10's moments, and on a slab kept an open shell's total. The lowest state is given, and that search can miss a lower one. The values in HSE06-D3(BJ), rev-vdW-DF2 and RPBE are such single points on r²SCAN+rVV10's structures, and not those methods' own minima or saddles. RPBE has no dispersion term, so can put a state that dispersion binds, as it does a large adsorbed molecule, far too high. Short launches in RPBE start each run, seed its spins, and print the charges of r²SCAN+rVV10's orbitals, which they then hold still. Their energies and forces, of which VASP can warn, aren't used. HSE06's exact exchange is on VASP's coarser grid (PRECFOCK = Fast), which by an estimate puts about 1% of such cases off by 0.02 to 0.05 eV, or over 10% of a small value.", "search": "Paths were searched with the potential PET-MAD (PET-MAD-S 1.6, learned from r²SCAN without spin), with D3(BJ) added. From 5 choices of reacting atoms it relaxed 109 poses with the bonds half made, tried to climb from 17 of them to saddles, and drove the bonds from 10 other starts, and found 12 paths, repeats included. The choices were of these sorts: end on; side on. 5 of the lowest paths were then tried in DFT. The record gives one that runs downhill from the gas if there is one, and otherwise the lowest, preferring those without side reactions. Each saddle has a negative curvature in DFT, and was followed down on both sides. A lower path, or another reaction altogether, may exist. Any barrier between the gas and the path's start wasn't searched for in DFT. Beside those counts, a second search from 36 new starts, with another learned potential, offered DFT one further path. The path that is given came from it. Paths that begin after some other reaction were refused.", "zero_point_terms": "They are harmonic, from the vibrations of 12 atoms at and around the reacting bonds, with all the others held. DFT's are from central differences of 0.03 Å, which soften the turning of an X–H, so that a free H₂'s or HF's reads up to about 200i cm⁻¹. "}, "known_errors": ["Where 17 saddles from the same search were set against experiments, mostly for small molecules on silicon and metals, r²SCAN+rVV10's energy from the gas was off by 0.38 eV on average (70% of their mean size), and too low in 16. Against seven measured activation energies of eliminations from silanes, halodisilanes and germanes in the gas, r²SCAN+rVV10 with zero-point terms was off by 0.18 eV on average (8%), and missed our mark on the changes between like reactions (0.28 eV off, or about 100% of their mean size). On those molecules ωB97M-V (7%) and CCSD(T) (5%) met our marks. The highest step of one atom's removal didn't predict the measured activation energies of eight whole etches of Si and SiO₂, and missed our mark. Three of those, all by halogens or their atoms, had a stage for which no path to a stable product was found, and the other five were off by 0.8 eV on average (about 80%). These checks, and any counts of repeated searches, are from calculations in our DFT code, another code. The quickest 26 of 28 steps that were searched afresh in both codes had the same sort of outcome, though in one a search found only a part of the path. Their r²SCAN+rVV10 barriers and other energies differed by a mean 0.018 eV (under 2%), and by at most 0.05 eV but for two reaction energies (0.13 and 0.28 eV), whose searches probably found different products. The other 2 weren't compared.", "In a random 44 steps with a whole barrier, a harder search from another seed moved that by a mean 0.04 eV (3%), and lowered no highest saddle by over 0.05 eV, but in two it found only a barrier 0.3 or 0.5 eV (5 or 48%) higher. Of eight with a partial or stray path, it lowered one by 1.05 eV (75% of those barriers' mean). Of 11 with no barrier, it gave a saddle in one. ", "Energies are electronic ones, extrapolated to no smearing, with no zero-point, thermal or entropy terms and no spin–orbit coupling. They hold for this slab and coverage, and the slab's size wasn't varied for this case.", "Only this bond was searched, so the etchant may react more easily at another. "], "doubts": ["This is the flat monohydride, whereas a wafer that was last cleaned in HF is rougher and richer in H.", "Some of these results are doubtful; see the notes after them."], "reacting_bonds": {"mechanism_searched": "A search for the cleavage of just this bond found no path from the whole etchant and surface. So this one asked only for one Br–Br bond's parting beside it, and the equation tells what followed.", "how_the_search_began": "side on", "bonds_to_break": ["Br81–Br82"], "pairs_that_the_search_drew_together": ["Si49–Br81", "Si48–Br82"], "bonds_free_to_break_or_stay": ["Si49–Si48"]}, "outcome": "One saddle was found on the path.", "values": [{"quantity": "barrier", "definition": "The energy of the saddle less that of the path's start.", "eV": {"r²SCAN+rVV10": 0.37, "HSE06-D3(BJ)": 0.49, "rev-vdW-DF2": 0.28, "RPBE": 0.52}}, {"quantity": "saddle's energy from the gas", "definition": "The energy of the saddle less that of the reactants apart. It's negative where the saddle lies below the gas's level.", "eV": {"r²SCAN+rVV10": 0.0, "HSE06-D3(BJ)": 0.05, "rev-vdW-DF2": -0.14, "RPBE": 0.63}}, {"quantity": "reverse barrier", "definition": "The energy of the saddle less that of the path's end.", "eV": {"r²SCAN+rVV10": 0.05, "HSE06-D3(BJ)": 0.1, "rev-vdW-DF2": -0.02, "RPBE": -0.09}}, {"quantity": "largest rise", "definition": "Each method's own largest rise from one state to a later one, between the reactants and the products, among the states that it calculated. In r²SCAN+rVV10 it's from the path's start to the saddle.", "eV": {"r²SCAN+rVV10": 0.37, "HSE06-D3(BJ)": 0.49, "rev-vdW-DF2": 0.3, "RPBE": 0.71}}, {"quantity": "adsorption energy", "definition": "The energy of the path's start less that of the reactants apart. It's negative where the gas binds, before it reacts. Only places near the reacting sites were searched.", "eV": {"r²SCAN+rVV10": -0.36, "HSE06-D3(BJ)": -0.44, "rev-vdW-DF2": -0.42, "RPBE": 0.11}}, {"quantity": "reaction energy", "definition": "The energy of the path's end less that of the reactants apart. It's negative where the step releases energy. The product is the minimum in which this path ends, and may not be the lowest.", "eV": {"r²SCAN+rVV10": -0.04, "HSE06-D3(BJ)": -0.05, "rev-vdW-DF2": -0.12, "RPBE": 0.71}}], "states": {"about": "All of these are r²SCAN+rVV10's, unless a key names another method. An atom's number is its place in the cell, and a bonded neighbour is any atom within about 1.3 times the sum of the covalent radii, which at a saddle can be a mere contact. Energies count from the surface before the step, with any arriving gas far away. An imaginary wavenumber is from DFT's curvature along a direction that the optimiser's model gave, so its size is roughly a lower limit. Stiff vibrations are the harmonic ones above 1300 cm⁻¹, of the atoms around the reacting bonds alone. A slab's gap and edges are those of the whole thin slab at its k-points, surface states and underside included, so they aren't the material's own. Those points omit Γ, so they can overstate even the slab's gap, and serve only to compare states. Where a molecule has no bound empty level, its LUMO is a state of its box. The dipole is the whole cell's, and is positive where its positive end is on top. Bader's charges are left out where their basins were doubtful, and on a slab with covalent bonds between like atoms, where their signs can mislead. Hirshfeld's are on another scale, and are usually several times smaller. ", "in_order": [{"state": "the surface before the step", "is": "a minimum", "lengths_Å": {"Si49–Si48": 2.35}, "stiff_vibrations_per_cm": [2164, 2166], "bonded_neighbours_Å": {"Si48": "Si36 2.35, Si49 2.35, Si56 2.36, Si33 2.38", "Si49": "Br80 2.25, Si41 2.35, Si48 2.35, Si52 2.41"}, "hirshfeld_charges_e": {"Si48": -0.01, "Si49": 0.08}, "gap_eV": {"r²SCAN+rVV10": 1.67, "HSE06-D3(BJ)": 2.1}, "band_edges_from_the_vacuum_eV": {"r²SCAN+rVV10": {"highest_filled": -5.46, "lowest_empty": -3.78}, "HSE06-D3(BJ)": {"highest_filled": -5.71, "lowest_empty": -3.61}}, "dipole_e_Å": -0.09}, {"state": "the arriving gas", "is": "a molecule of Br₂", "lengths_Å": {"Br81–Br82": 2.29}, "bonded_neighbours_Å": {"Br81": "Br82 2.29", "Br82": "Br81 2.29"}, "hirshfeld_charges_e": {"Br81": 0.0, "Br82": 0.0}, "homo_lumo_gap_eV": {"r²SCAN+rVV10": 2.64, "HSE06-D3(BJ)": 3.7}}, {"state": "the path's start", "is": "a minimum", "energy_eV": -0.36, "lengths_Å": {"Br81–Br82": 2.35, "Si49–Br81": 6.92, "Si48–Br82": 5.25, "Si49–Si48": 2.35}, "stiff_vibrations_per_cm": [2176, 2208], "bonded_neighbours_Å": {"Si48": "Si36 2.35, Si49 2.35, Si56 2.35, Si33 2.37", "Si49": "Br80 2.25, Si48 2.35, Si41 2.35, Si52 2.41", "Br81": "Br82 2.35", "Br82": "Br81 2.35"}, "hirshfeld_charges_e": {"Si48": -0.01, "Si49": 0.08, "Br81": -0.03, "Br82": 0.05}, "gap_eV": {"r²SCAN+rVV10": 1.24, "HSE06-D3(BJ)": 1.83}, "dipole_e_Å": -0.26}, {"state": "the saddle", "is": "a saddle", "energy_eV": 0.0, "lengths_Å": {"Br81–Br82": 2.63, "Si49–Br81": 6.6, "Si48–Br82": 4.84, "Si49–Si48": 2.34}, "stiff_vibrations_per_cm": [2187, 2197], "bonded_neighbours_Å": {"Si48": "Si49 2.34, Si36 2.35, Si56 2.35, Si33 2.37", "Si49": "Br80 2.24, Si48 2.34, Si41 2.35, Si52 2.41", "Br81": "Br82 2.63", "Br82": "Si53 2.53, Si44 2.64, Br81 2.63"}, "hirshfeld_charges_e": {"Si48": -0.01, "Si49": 0.08, "Br81": -0.23, "Br82": 0.1}, "gap_eV": {"r²SCAN+rVV10": 1.32, "HSE06-D3(BJ)": 1.75}, "dipole_e_Å": -0.64, "other_bonds_since_the_reactants": "Si44–Br82 and Si53–Br82 formed"}, {"state": "the path's end", "is": "a minimum", "energy_eV": -0.04, "lengths_Å": {"Br81–Br82": 2.89, "Si49–Br81": 6.64, "Si48–Br82": 4.89, "Si49–Si48": 2.35}, "stiff_vibrations_per_cm": [2188, 2190], "bonded_neighbours_Å": {"Si48": "Si49 2.35, Si36 2.35, Si56 2.36, Si33 2.37", "Si49": "Br80 2.24, Si48 2.35, Si41 2.36, Si52 2.41", "Br81": "none", "Br82": "Si53 2.36, Si44 2.49"}, "hirshfeld_charges_e": {"Si48": -0.01, "Si49": 0.08, "Br81": -0.38, "Br82": 0.14}, "gap_eV": {"r²SCAN+rVV10": 1.29, "HSE06-D3(BJ)": 1.7}, "dipole_e_Å": -0.88, "other_bonds_since_the_reactants": "Si44–Br82 and Si53–Br82 formed, and Si44–Si53 parted"}]}, "structures": {"about": "Positions in Å of the reacting groups and the atoms that hold them, with the vacuum along +z. The minima and saddles are r²SCAN+rVV10's. The slab is periodic in its plane, so two bonded atoms may be printed a cell apart.", "the path's start": "Si33 0.00 5.43 12.48; Si36 2.73 2.71 12.22; Si41 4.15 6.73 13.70; Si44 6.71 4.14 13.72; Si48 1.43 3.99 13.71; Si49 3.22 4.92 14.90; Si52 4.93 3.22 14.94; Si53 7.62 5.96 14.89; Si56 0.53 2.20 14.95; Br80 2.61 5.53 16.98; Br81 -1.82 1.90 18.55; Br82 -2.41 3.77 17.27", "the saddle": "Si33 -0.03 5.43 12.47; Si36 2.71 2.72 12.20; Si41 4.12 6.73 13.70; Si44 6.70 4.06 13.81; Si48 1.40 3.98 13.68; Si49 3.17 4.93 14.88; Si52 4.83 3.20 14.95; Si53 7.74 6.25 15.16; Si56 0.51 2.21 14.95; Br80 2.53 5.56 16.93; Br81 -2.03 2.41 18.08; Br82 -2.82 3.91 16.07", "the path's end": "Si33 -0.03 5.43 12.49; Si36 2.70 2.73 12.21; Si41 4.15 6.72 13.74; Si44 6.62 3.92 13.70; Si48 1.40 3.98 13.71; Si49 3.19 4.91 14.91; Si52 4.81 3.12 14.94; Si53 7.84 6.55 15.32; Si56 0.50 2.22 14.98; Br80 2.61 5.50 16.98; Br81 -2.32 2.19 17.74; Br82 -3.00 4.25 15.82"}, "notes_on_the_results": {"doubts": ["By the path's end, Si44–Si53 parted too. The search didn't ask for that, and the energies include it."]}, "run_times": ["r²SCAN+rVV10 relaxation in VASP, with the learned potential PET-MAD choosing the steps (80 atoms): 707 s on 16 vCPUs (AMD EPYC).", "r²SCAN+rVV10 single point in VASP, after a rough start in RPBE, 14 runs (80 to 82 atoms): 237 to 1,780 s each on 32 vCPUs (AMD EPYC, Intel Xeon).", "search for the step's paths with the learned potential PET-MAD and D3(BJ), 2 runs (82 atoms): 1,362 to 3,995 s each on 16 vCPUs (AMD EPYC).", "starts for a second search with the learned potential PET-MAD and D3(BJ), 2 runs (82 atoms): 166 to 222 s each on 8 vCPUs (AMD EPYC).", "searches for saddles and their ends with a learned potential, and not DFT, 2 runs (82 atoms): 155 s each on one shared H100.", "r²SCAN+rVV10 relaxation in VASP, with the learned potential PET-MAD choosing the steps, 10 runs (80 to 82 atoms): 162 to 903 s each on 32 vCPUs (AMD EPYC, Intel Xeon).", "r²SCAN+rVV10 relaxation of a molecule in VASP, with the learned potential PET-MAD choosing the steps (2 atoms): 223 s on 8 vCPUs (AMD EPYC).", "r²SCAN+rVV10 single point of a molecule in VASP, after a rough start in RPBE (2 atoms): 199 s on 8 vCPUs (AMD EPYC).", "r²SCAN+rVV10 search for saddles and their ends in VASP, with the learned potential PET-MAD choosing the steps, 2 runs (82 atoms): 9,745 to 58,147 s each on 32 vCPUs (AMD EPYC, Intel Xeon).", "search for the lowest product with the learned potential PET-MAD and D3(BJ) (82 atoms): 218 s on 16 vCPUs (AMD EPYC).", "rev-vdW-DF2 single point of a molecule in VASP, after a rough start in RPBE (2 atoms): 129 s on 8 vCPUs (Intel Xeon).", "RPBE single point of a molecule in VASP, after a rough start in RPBE (2 atoms): 41 s on 8 vCPUs (AMD EPYC).", "HSE06-D3(BJ) single point of a molecule in VASP, after a rough start in RPBE (2 atoms): 54 s on 8 vCPUs (Intel Xeon).", "rev-vdW-DF2 single point in VASP, after a rough start in RPBE, 7 runs (80 to 82 atoms): 224 to 661 s each on 16 vCPUs (AMD EPYC, Intel Xeon).", "RPBE single point in VASP, after a rough start in RPBE, 7 runs (80 to 82 atoms): 127 to 478 s each on 16 vCPUs (AMD EPYC, Intel Xeon).", "HSE06-D3(BJ) single point in VASP, after a rough start in RPBE, 7 runs (80 to 82 atoms): 500 to 5,183 s each on 32 vCPUs (AMD EPYC, Intel Xeon).", "r²SCAN+rVV10 force constants by finite differences in VASP, 7 runs (80 to 82 atoms): 4,769 to 7,989 s each on 32 vCPUs (AMD EPYC, Intel Xeon).", "r²SCAN+rVV10 force constants by finite differences in VASP (2 atoms): 281 s on 8 vCPUs (AMD EPYC).", "single points on a second search's paths with the learned potential PET-MAD and D3(BJ) (82 atoms): 41 s on 4 vCPUs (AMD EPYC).", "search for open lines to the bond with the learned potential PET-MAD and D3(BJ) (82 atoms): 221 s on 16 vCPUs (Intel Xeon).", "search for an intact product with the learned potential PET-MAD and D3(BJ) (82 atoms): 216 s on 16 vCPUs (Intel Xeon)."]}